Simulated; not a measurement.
{"formula": "Rb3VO3Se", "space_group": "P2_1/m", "property": "relaxed structure and formation energy", "method": {"name": "r²SCAN", "program": "dft", "known_error": "On oxides and halides in our tests, it missed measured formation enthalpies by 0.07 eV per atom and volumes by 1% on average. Its competing phases and elements may have used any of our builds. Put on one zero, their energies agreed within 0.13 meV per atom in nine of ten, but about one magnetic run in fifty ended in another state."}, "notes": ["A learned potential took the relaxation's first steps, and DFT finished it. No distortion of lower symmetry was looked for, except any that an order of spins or orbitals brings, so the crystal may be unstable against one.", "The hull is built from a list of measured and predicted phases of these elements, in the same method. Most of those were relaxed by a learned potential and then loosely by DFT, which in a few left the potential's cell as it was.", "In our tests the cohesive energies of 22 transition metals missed by 0.4 eV per atom on average, and a compound carries its elements' errors in proportion.", "A label such as Rb1 counts that element's sites, in the structure's order.", "The formation energy is relative to bcc Rb, bcc V, O₂ molecules and trigonal Se.", "Our list of phases has no other structure of this formula, so none was compared.", "In a chromate or an alkali metal's vanadate, the gap in r²SCAN can be too wide, as four were by 15 to 23% in our tests."], "values": {"formation_energy_eV_per_atom": -2.138, "energy_above_hull_meV_per_atom": 0, "cohesive_energy_eV_per_atom": 4.38, "band_gap_eV": 3.14, "gap_is_direct": false, "least_direct_gap_eV": 3.16, "density_g_per_cm3": 3.74, "volume_Å3_per_atom": 24.11, "magnetic_order": "none", "dimensions_of_bonding": 3, "is_polar": false, "nearest_neighbours_Å": {"V–O": 1.69, "V–Se": 2.38, "Rb–O": 2.78}, "neighbours": {"Rb1": "4 O (2 at 2.93 and 2 at 3.09 Å), 1 V at 3.50 Å and 3 Se (1 at 3.52 and 2 at 3.58 Å) [1 more Se at 4.15 Å]", "Rb2": "7 O (5 at 2.97 to 3.09 and 2 at 3.72 Å), 1 Se at 3.51 Å and 2 V at 3.59 Å [1 more O at 3.92 Å]", "Rb3": "3 O (1 at 2.78 and 2 at 2.80 Å) and 3 Se (1 at 3.49 and 2 at 3.64 Å)", "V": "3 O at 1.69 Å and 1 Se at 2.38 Å [VO₃Se tetrahedron]", "O1": "1 V at 1.69 Å and 4 Rb (1 at 2.78, 1 at 3.00 and 2 at 3.09 Å)", "O2": "1 V at 1.69 Å and 5 Rb (4 at 2.80 to 3.09 and 1 at 3.72 Å)", "Se": "1 V at 2.38 Å and 7 Rb at 3.49 to 3.64 Å"}, "shortest_distances_of_other_pairs_Å": {"Rb–Rb": 3.8}, "lowest_mixture_of_other_formulas": [{"formula": "Rb4V2O7", "space_group": "C2/m", "share_of_atoms": 0.696, "formation_energy_eV_per_atom": -2.46, "structure_is_by_analogy": true}, {"formula": "Rb2Se", "space_group": "Fm-3m", "share_of_atoms": 0.161, "formation_energy_eV_per_atom": -1.261, "structure_is_from": "the Materials Project"}, {"formula": "Rb3VSe4", "space_group": "Pnma", "share_of_atoms": 0.143, "formation_energy_eV_per_atom": -1.284, "structure_is_from": "Alexandria"}], "energy_above_that_mixture_meV_per_atom": -39}, "structure": {"cell": {"a": 6.908, "b": 6.125, "c": 9.35, "beta": 102.79}, "sites": [["Rb", "2e", 0.175, 0.25, 0.0332], ["Rb", "2e", 0.2557, 0.25, 0.4997], ["Rb", "2e", 0.7182, 0.25, 0.2326], ["V", "2e", 0.8118, 0.25, 0.7054], ["O", "2e", 0.6971, 0.25, 0.5262], ["O", "4f", 0.0473, 0.5243, 0.2515], ["Se", "2e", 0.5693, 0.25, 0.8509]], "relaxed_in": "r²SCAN", "before_relaxation": {"source": "a guess, made by putting other elements into another crystal's structure, and relaxing or resizing it with learned potentials", "space_group": "P2_1/m", "cell": {"a": 6.987, "b": 6.141, "c": 9.321, "beta": 103.21}, "sites": [["Rb", "2e", 0.1807, 0.25, 0.0323], ["Rb", "2e", 0.2666, 0.25, 0.4945], ["Rb", "2e", 0.7243, 0.25, 0.2317], ["V", "2e", 0.8091, 0.25, 0.7088], ["O", "2e", 0.6962, 0.25, 0.5265], ["O", "4f", 0.05, 0.5238, 0.2461], ["Se", "2e", 0.564, 0.25, 0.8485]]}}, "notes_on_the_results": {"notes": ["The relaxed crystal is itself among the listed phases, one built by analogy with a form of K₃VO₃Se.", "No moments survive from a start with parallel spins.", "The band gap is indirect, from the zone-boundary point k = (0, 0, 0.5) to Γ. The least direct gap lies at Γ. Here k is in the reciprocal axes of the conventional cell."]}, "run_times": {"relaxation_and_ground_state": ["The learned potential PET-OMat, first guess at the structure, which DFT may not use (16 atoms): 8 s on 4 vCPUs (Intel Xeon).", "r²SCAN single point (16 atoms, 24 k-points, spin-polarised): 32 s on 4 vCPUs (Intel Xeon).", "r²SCAN single point (16 atoms, 96 k-points): 10 s on 16 vCPUs (Intel Xeon).", "r²SCAN relaxation (16 atoms, 24 k-points, 8 steps): 12 s on 16 vCPUs (Intel Xeon).", "r²SCAN single point with band energies (16 atoms, 24 k-points, bands at 85 k-points): 21 s on 16 vCPUs (Intel Xeon).", "r²SCAN single point with band energies (16 atoms, 24 k-points, bands at 20 k-points): 25 s on 4 vCPUs (Intel Xeon).", "Together these used 16 vCPU-minutes."]}}